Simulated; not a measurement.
{"formula": "Ti10AuSn6", "space_group": "P-31m", "property": "relaxed structure and formation energy", "method": {"name": "r²SCAN", "program": "dft", "known_error": "On alloys and other crystals with few anions or none in our tests, it missed measured formation enthalpies by 0.05 eV per atom and volumes by 1.5% on average. Its competing phases and elements may have used any of our builds. Put on one zero, their energies agreed within 0.13 meV per atom in nine of ten, but about one magnetic run in fifty ended in another state."}, "notes": ["A learned potential took the relaxation's first steps, and DFT finished it. No distortion of lower symmetry was looked for, except any that an order of spins or orbitals brings, so the crystal may be unstable against one.", "The values with spin–orbit coupling rest on a further run, with no atom moved and the spins started along c. All the others leave it out.", "The hull is built from a list of measured and predicted phases of these elements, in the same method. Most of those were relaxed by a learned potential and then loosely by DFT, which in a few left the potential's cell as it was.", "In our tests the cohesive energies of 22 transition metals missed by 0.4 eV per atom on average, and a compound carries its elements' errors in proportion.", "The states at the Fermi level are averaged over about 0.1 eV.", "A label such as Ti1 counts that element's sites, in the structure's order.", "The formation energy is relative to ω-Ti (lower in r²SCAN than its usual form), fcc Au and grey Sn.", "Our list of phases has no other structure of this formula, so none was compared.", "r²SCAN puts grey tin, the reference for Sn, about 0.1 eV per atom too far below white tin, the metal (against the real difference in Mehl et al., arXiv:2010.07168). So a metal's formation energy can be about 0.1 eV too high for each Sn atom, as our fit to measured intermetallics also finds, with a wide scatter. That changes its energy above the hull only where elemental Sn is a competing phase.", "r²SCAN can give a metal moments that are too large, or that the real one lacks, and can choose the wrong order."], "structure": {"cell": {"a": 8.156, "c": 5.602}, "sites": [["Ti", "2c", "1/3", "2/3", 0], ["Ti", "2d", "1/3", "2/3", 0.5], ["Ti", "6k", 0.2666, 0, 0.2749], ["Au", "1a", 0, 0, 0], ["Sn", "6k", 0.3851, 0, 0.7593]], "relaxed_in": "r²SCAN", "before_relaxation": {"source": "a guess, made by putting other elements into another crystal's structure, and relaxing or resizing it with learned potentials", "space_group": "P-31m", "cell": {"a": 8.152, "c": 5.562}, "sites": [["Ti", "2c", "1/3", "2/3", 0], ["Ti", "2d", "1/3", "2/3", 0.5], ["Ti", "6k", 0.2643, 0, 0.2748], ["Au", "1a", 0, 0, 0], ["Sn", "6k", 0.3866, 0, 0.7593]]}}, "values": {"formation_energy_eV_per_atom": -0.393, "energy_above_hull_meV_per_atom": 8, "cohesive_energy_eV_per_atom": 4.5, "band_gap_eV": 0.0, "states_at_fermi_level_per_eV_per_atom": 0.55, "unenhanced_sommerfeld_coefficient_mJ_per_K2_per_mol_of_atoms": 1.3, "density_g_per_cm3": 7.14, "volume_Å3_per_atom": 18.98, "magnetic_order": "ferromagnetic", "kind_of_order_is_decided_in_this_method": true, "net_moment_μB_per_formula_unit": 5.2, "formation_energy_with_spin_orbit_eV_per_atom": -0.398, "band_gap_with_spin_orbit_eV": 0.0, "states_at_fermi_level_with_spin_orbit_per_eV_per_atom": 0.56, "dimensions_of_bonding": 3, "is_polar": false, "nearest_neighbours_Å": {"Ti–Au": 2.66, "Ti–Sn": 2.79, "Ti–Ti": 2.8}, "neighbours": {"Ti1": "8 Ti (2 at 2.80 and 6 at 3.40 Å) and 6 Sn at 2.87 Å", "Ti2": "8 Ti (2 at 2.80 and 6 at 3.28 Å) and 6 Sn at 2.92 Å", "Ti3": "1 Au at 2.66 Å, 5 Sn at 2.79 to 3.05 Å and 6 Ti (2 at 3.28, 2 at 3.33 and 2 at 3.40 Å)", "Au": "6 Ti at 2.66 Å [octahedron]", "Sn": "9 Ti at 2.79 to 3.05 Å and 1 Sn at 3.28 Å"}, "shortest_distances_of_other_pairs_Å": {"Au–Sn": 3.42}, "lowest_mixture_of_other_formulas": [{"formula": "Ti5Sn3", "space_group": "P6_3/mcm", "share_of_atoms": 0.605, "formation_energy_eV_per_atom": -0.388, "structure_is_from": "the Materials Project"}, {"formula": "Ti6Sn5", "space_group": "P6_3/mmc", "share_of_atoms": 0.277, "formation_energy_eV_per_atom": -0.397, "structure_is_from": "the Materials Project"}, {"formula": "TiAu", "space_group": "Pmma", "share_of_atoms": 0.118, "formation_energy_eV_per_atom": -0.478, "structure_is_from": "the Materials Project"}], "energy_above_that_mixture_meV_per_atom": 8}, "notes_on_the_results": {"notes": ["The relaxed crystal is itself among the listed phases, one built by analogy with a form of Ti₁₀CuSn₆."]}, "run_times": {"relaxation_and_ground_state": ["The learned potential PET-MAD, first guess at the structure, which DFT may not use (17 atoms): 14 s on 4 vCPUs (AMD EPYC).", "r²SCAN single point, 2 runs (17 atoms): 26 s (36 k-points, spin-polarised) and 55 s (175 k-points, light settings) on 4 vCPUs.", "r²SCAN single point, 11 runs (spin-polarised): from 11 s (17 atoms, 175 k-points, light settings) to 64 s (34 atoms, 100 k-points, light settings) on 16 vCPUs (AMD EPYC), summing to 5.5 min.", "r²SCAN relaxation, 2 runs (17 atoms, 175 k-points, spin-polarised): 27 s (4 steps) and 58 s (5 steps) on 16 vCPUs (AMD EPYC).", "r²SCAN single point, 4 runs (spin-polarised, light settings): from 2.5 min (17 atoms, 175 k-points) to 6.4 min (34 atoms, 100 k-points) on 16 vCPUs, summing to 17 min.", "r²SCAN single point with band energies (17 atoms, 324 k-points, bands at 95 k-points, spin-polarised): 32 s on 16 vCPUs (AMD EPYC).", "r²SCAN single point with density of states (17 atoms, 80 k-points, 640-point k-mesh for the density of states, spin-polarised): 18 s on 16 vCPUs (AMD EPYC).", "r²SCAN+SOC single point with density of states (17 atoms, 80 k-points, 640-point k-mesh for the density of states): 77 s on 16 vCPUs (AMD EPYC).", "Together these used 7.0 vCPU-hours."]}}